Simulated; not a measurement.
{"formula": "LaCuS2", "space_group": "P2_1/c", "property": "point defect", "of": {"defect": "N on S's site", "site": ["S", "4e", 0.092, 0.7261, 0.4984]}, "method": {"name": "r²SCAN supercell at one k-point, searched from several starting structures in PBEsol, corrected for its size, and set against HSE06's band edges", "program": "VASP 6.6.1, with our DFT code for the band edges and the permittivity, and pydefect 0.10.1 for the correction", "known_error": "Twenty-four acceptors' levels were 0.26 eV from measured ones on average, and mostly too deep; formation energies were 0.5 eV off for Schottky and Frenkel pairs, nearly all in halides, and a like calculation of neutral oxygen vacancies was 0.8 eV off."}, "notes": ["Charges from +1 to −1 were calculated, in a supercell of 48 atoms whose images lie 9.9 Å apart. There, at one mean-value k-point, away from Γ, VASP relaxed nine defect structures with PBEsol, and then, with r²SCAN, the best at each charge that the defect held. A relaxation stops, often at its first step in the second functional, once it is predicted to gain under 4 meV more in the first or 8 meV in the second, and that gain is counted. One that runs out of steps may have up to 50 meV left. The size correction (after Kumagai and Oba) uses a static permittivity of 16.2 to 20.0 by axis. Of two sites it is on the one that is lowest at a charge of −1, by 0.31 eV in PBEsol. Its other charges were started only there, and on another site its levels may differ.", "N₂ is taken as no richer than at 1000 K and 1 bar, and all else is at 0 K.", "The remaining notes are on the crystal's structure and ground state.", "A real form can lie above another if it is made at high pressure or temperature. DFT can also misrank two forms, as r²SCAN puts rutile above anatase, and hcp Co above bcc.", "r²SCAN puts Cu's and Ag's filled d levels too high, so such a compound's gap is typically 0.6 to 1.1 eV too narrow, and can close."], "caution": "Some of these results are doubtful; see the notes after them.", "values": {"host_band_gap_eV": 2.19, "stable_charges": [1, -1], "further_charges_may_be_stable": true, "transition_levels": [{"charges": "+1/-1", "above_valence_band_eV": 0.33, "below_conduction_band_eV": 1.87}], "formation_energy_with_fermi_level_at_valence_band_top_eV": {"+1": 2.93, "-1": 3.58}, "formation_energy_with_fermi_level_in_mid_gap_eV": 2.49, "growth_for_these_energies": {"favours_the_defect": "most", "chemical_potentials_from_elements_at_0_K_eV": {"N": -1.03, "S": -0.97}, "in_equilibrium_with": ["elemental Cu", "N₂ gas at 1000 K and 1 bar", "solid La₂S₃ from the Materials Project"]}}, "structure": {"cell": {"a": 6.618, "b": 7.311, "c": 6.929, "beta": 98.05}, "sites": [["La", "4e", 0.1898, 0.0534, 0.301], ["Cu", "4e", 0.4258, 0.6608, 0.4496], ["S", "4e", 0.092, 0.7261, 0.4984], ["S", "4e", 0.4156, 0.1173, 0.725]], "relaxed_in": "r²SCAN", "starting_structure": "a measured one from the Crystallography Open Database"}, "ground_state": {"method": "r²SCAN", "program": "our DFT code", "energy_above_hull_meV_per_atom": 12, "magnetic_order": "none"}, "notes_on_the_results": {"notes": ["Aligned by the mean electrostatic potential, HSE06's valence-band top lies 0.55 eV below r²SCAN's, and its conduction-band bottom 0.10 eV above r²SCAN's, whose gap is 1.55 eV with the supercell's settings. Unless it is said below, a deep level stays put while those edges move, so its depth changes by that edge's shift.", "The level (+1/−1) takes more than one electron at once, but there the charge 0 lies 0.09 eV higher with its hole self-trapped (and its self-interaction taken out), so near that a negative U isn't shown.", "At a charge of −1, it has 1 Cu at 1.85 Å and 3 La at 2.38 to 2.45 Å, where S had 1 Cu at 2.33 Å and 4 La at 2.87 to 2.96 Å (of which 1 La is now 3.79 Å away), and lies 0.6 Å off the site, and one Cu atom has moved 1.5 Å towards the defect's site. At a charge of +1, it has 1 S at 1.75 Å, 1 Cu at 1.97 Å and 2 La at 2.40 to 2.45 Å, where S had 1 Cu at 2.33 Å and 4 La at 2.87 to 2.96 Å (of which 2 La are now 4.15 to 4.30 Å away), and lies 1.5 Å off the site.", "The following capture's numbers are only for information, and aren't settled, since one of its two states is never stable. At a charge of 0 the defect can capture an electron from the conduction-band bottom, which frees 1.96 eV. The atoms then move, by 2.0 amu^½ Å in mass-weighted distance, and give 0.26 eV to phonons, so the emission peaks at 1.70 eV. Of that relaxation, 0.15 eV is the correction for the cell's size, mostly for the ions' polarisation beyond it. The motion and its forces are only those within the cell. By the forces that set off that motion, the phonons' mean energy is 24 meV, and so the Huang–Rhys factor is 11. That makes the band 0.18 eV wide at half its height in the cold, and 0.28 eV at 300 K. The two states' parabolas cross 2.8 eV up, which is the classical barrier to capture without light. Any error in HSE06's gap passes into these energies. This capture is at the level (0/−1), 0.24 eV above the valence-band top and 1.96 eV below the conduction-band bottom. That isn't among the levels above, since the state at a charge of 0 misses being stable by 0.09 eV where it comes nearest. In that state the hole traps itself. 25% of its orbital is on one Cu, with 28% in all on three more Cu and 13% in all on two S, up to 4.6 Å away. The first Cu's 4 bonds to S, of 2.32 to 2.43 Å, shorten by between 0.01 and 0.06 Å.", "Much of the conduction-band bottom lies on La, whose 4f levels r²SCAN misplaces, so the defect's levels are less sure than usual.", "With the Fermi level at the valence-band top, the formation energy is 3.35 eV at a charge of 0. By these runs that charge is never stable.", "The level (+1/−1) lies inside r²SCAN's own valence band, and would leave the gap if it moved with that edge to HSE06's. Only the nearest neighbours are listed, so longer bonds may be left out.", "The remaining notes are on the crystal's structure and ground state.", "The crystal lies 12 meV per atom above another structure of this formula, one from our own calculations in space group Pnma."]}, "run_times": {"this_property": ["Our DFT code, r²SCAN single point (16 atoms, 36 k-points): 17 s on 4 vCPUs (AMD EPYC).", "Our DFT code, HSE06 single point (16 atoms, 36 k-points): 2.6 min on 16 vCPUs (AMD EPYC).", "Our DFT code, r²SCAN single point with band energies (16 atoms, 60 k-points, bands at 4 k-points): 18 s on 4 vCPUs (AMD EPYC).", "Our DFT code, r²SCAN DFPT Γ-point phonons, permittivity and Born charges with their ground state (16 atoms, 48 k-points, 5×5×5 k-mesh for the density and further k-points of its own for the field's response): 2.1 min on 16 vCPUs (AMD EPYC).", "pydefect, finite-size charge corrections, 14 runs: 2 to 3 s each on 4 vCPUs, summing to 30 s.", "Its runs, timed or not, include those on the perfect crystal, and any on an element, but not those behind its hull of competing phases."]}}